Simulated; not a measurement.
{"formula": "Ba2Mg6Sn3", "space_group": "P-62m", "property": "optical response and colour of a metal", "method": {"name": "r²SCAN", "program": "dft", "known_error": "In our tests on 21 metals, its reflectance near 633 nm missed the measured one by 4 percentage points in the median, but by 19 to 28 in copper, TiN and AuAl₂, and in an earlier test by 38 in VN."}, "notes": ["The spectrum is that of independent particles, without local fields or spin–orbit coupling. The free electrons' damping isn't calculated, but taken as 0.1 eV. The transitions between bands are smeared by 0.1 eV, and their lifetimes, which would smooth peaks and dips, are left out.", "A reflectance is a flat surface's at normal incidence, and the colour is that of its mirror reflection in daylight. They and ε are means over polarisations. The film is free-standing and has that mean ε, and the sunlight is AM1.5G. The sphere is far smaller than the wavelength, and a value for a range is a mean over photon energy.", "The lowest plasmon is taken as the first energy at which ε₁ rises through zero with an ε₂ under 2, or under 5 if that zero is sharp. The strongest peak of energy loss can lie far higher. Over 8 eV ε₁ often grazes zero, so the plasmon can be many eV wide, and another zero could have counted. Its energy hasn't been tested against measurement."], "structure": {"cell": {"a": 8.84, "c": 4.839}, "sites": [["Ba", "2c", "1/3", "2/3", 0], ["Mg", "3f", 0.1952, 0, 0], ["Mg", "3g", 0.7102, 0, 0.5], ["Sn", "3g", 0.3708, 0, 0.5]], "relaxed_in": "r²SCAN", "starting_structure": "a calculated one from the Alexandria database"}, "values": {"unscreened_plasma_energy_of_free_electrons_eV": 2.14, "least_unscreened_plasma_energy_over_polarisations_eV": 1.59, "polarisation_of_plasmon_and_onset": "along c", "lowest_plasmon_eV": 10.77, "interband_onset_eV": null, "reflectance_percent": {"450 nm": 54, "550 nm": 54, "633 nm": 50, "650 nm": 49}, "permittivity_at_633_nm": {"ε1": 12, "ε2": 22}, "interband_ε2": {"0.5 eV": 21, "0.75 eV": 18, "1 eV": 11, "1.25 eV": 15, "1.5 eV": 19, "2 eV": 23, "3 eV": 17, "5 eV": 3.8}, "colour_CIELAB": {"L*": 78, "a*": -2, "b*": -1, "C*": 2}, "sunlight_absorbed_by_an_opaque_piece_percent": 50, "daylight_through_a_10_nm_film_percent": 19, "width_of_hyperbolic_range_eV": 0.0, "absorption_of_a_small_sphere_in_water_um2_per_um3": {"400 to 700 nm": 12, "700 to 1350 nm": 3.9}, "mean_interband_ε2_from_800_to_2500_nm": 16}, "ground_state": {"method": "r²SCAN", "program": "dft", "energy_above_hull_meV_per_atom": 28, "magnetic_order": "none"}, "notes_on_the_results": {"notes": ["The free electrons' plasma energy is 2.14 eV (1.6 across c and 2.9 along c). The plasmon is given for light polarised along c, where the crystal conducts best. That polarisation's ε₁ first rises through zero at 0.67 eV, but with an ε₂ of 11 that is too damped to count as a plasmon. The lowest zero that is sharp, or has little loss, is the plasmon at 10.77 eV.", "Up to 8 eV, the mean ε₂ of the transitions between bands has local peaks of 23 at 0.6 eV and 25 at 2.1 eV. For light polarised along c, the ε₂ of the transitions between bands is already over 1 at 0.3 eV, the lowest energy that is looked at, so no onset is given. A clear window, in which it stays under 1 just above the plasmon, is looked for only where the plasmon lies under 5 eV.", "At 633 nm, depending on the polarisation, it reflects 53% across c and 44% along c, a contrast of 9 points.", "The absorption of a small sphere of it in water has no strong, clear peak between 0.5 and 5 eV, but rises to 139 μm² per μm³ by 5 eV. The sphere's plasmon needs ε₁ near −3.5 and a small ε₂.", "From 2.21 eV to 2.82 eV, ε₁ is negative for one polarisation and positive for another, and that is the widest of several such stretches. But to count as hyperbolic it has to be larger in size than ε₂ in both, and no such range is 0.05 eV wide. Within that stretch it comes nearest at 2.72 eV, where ε is 2.5 + 19i across c and −5.9 + 18i along c."]}, "run_times": {"this_property": ["r²SCAN single point with independent-particle optics (11 atoms, 225 k-points, 161 bands, k·p interpolation between the k-points): 96 s on 4 vCPUs (AMD EPYC)."]}}